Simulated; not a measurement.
{"formula": "Y(BH4)3", "space_group": "Fm-3c", "property": "point defect", "of": {"defect": "interstitial B"}, "method": {"name": "r²SCAN supercell at one k-point, searched from several starting structures in PBEsol, corrected for its size, and set against HSE06's band edges", "program": "VASP 6.6.1, with our DFT code for the band edges and the permittivity, and pydefect 0.10.1 for the correction"}, "notes": ["Charges from +3 to −1 were calculated, in a supercell of 128 atoms whose images lie 11.0 Å apart. There, at one mean-value k-point, away from Γ, VASP relaxed six defect structures with PBEsol, and then, with r²SCAN, the best at each charge that the defect held. A relaxation stops, often at its first step in the second functional, once it is predicted to gain under 4 meV more in the first or 8 meV in the second, and that gain is counted. One that runs out of steps may have up to 50 meV left. The size correction (after Kumagai and Oba) uses a static permittivity of 5.0.", "Each charge's spin was chosen at a k-point that splits degenerate levels, and in PBEsol unless another came close there, so a higher one may be the true one. Only its likeliest places were calculated, so a lower one may have been missed. Only the nearest neighbours are listed, so longer bonds may be left out.", "The remaining notes are on the crystal's structure and ground state.", "The gap in r²SCAN is typically 20 to 30% too narrow, by our tests."], "caution": "Some of these results are doubtful; see the notes after them.", "structure": {"cell": {"a": 10.993}, "sites": [["Y", "8b", 0, 0, 0], ["B", "24c", 0.25, 0, 0], ["H", "96i", 0, 0.0927, 0.1886]], "relaxed_in": "r²SCAN", "starting_structure": "a calculated one from the Open Quantum Materials Database"}, "values": {"stable_charges": null, "transition_levels": null, "formation_energy_with_fermi_level_at_valence_band_top_eV": null, "formation_energy_with_fermi_level_in_mid_gap_eV": null}, "ground_state": {"method": "r²SCAN", "program": "our DFT code", "energy_above_hull_meV_per_atom": 0, "magnetic_order": "none"}, "notes_on_the_results": {"notes": ["The band edges are HSE06's, by our DFT code, 5.9 eV apart. Aligned by the mean electrostatic potential, HSE06's valence-band top lies 0.54 eV below r²SCAN's, and its conduction-band bottom 0.28 eV above r²SCAN's, whose gap is 5.07 eV with the supercell's settings. Unless it is said below, a deep level stays put while those edges move, so its depth changes by that edge's shift.", "The defect's levels aren't settled, since at a charge of +3 a run didn't finish or didn't settle.", "The study goes on without counting those runs of the defect, so none of the numbers below is settled. That leaves no calculated state at a charge of +3, though one there may be stable. It may lie far lower, so any formation energy below may be far too high, and any charge beyond those that were calculated is a guess. As the Fermi level rises through the gap, the defect's charge goes from +1 to 0, then −1. (+1/0) lies 4.35 eV above the valence-band top and 1.55 eV below the conduction-band bottom. (0/−1) lies 5.23 eV above the valence-band top and 0.67 eV below the conduction-band bottom.", "At a charge of +1, it has 3 H at 1.18 to 1.40 Å, and one H atom has moved 2.0 Å off its site. At a charge of 0, with one unpaired electron and 81% of the atoms' spin on two B and two Y, it has 3 H at 1.19 to 1.43 Å, and one H atom has moved 2.1 Å off its site. At a charge of −1, it has 2 H at 1.18 to 1.42 Å, and 3 H atoms have moved 1.1 to 1.5 Å off their sites.", "Formation energy, not settled: 1.66 eV with the Fermi level in mid-gap (−1.29 eV at the valence-band top and 2.39 eV at the conduction-band bottom), with a chemical potential, counted from the element at 0 K, of −0.26 eV for B, in equilibrium with solid YH₃ from the Materials Project and solid YB₄ from the Materials Project. By these energies the crystal can't form from H₂ at 1000 K and 1 bar (−0.71 eV for H), so the growth that needs the least of that gas is taken, whether or not it is the best. Where the energy is below zero, the defect would form until it had moved the Fermi level.", "At a charge of 0 the defect can capture a hole from the valence-band top, which frees 4.35 eV. Its luminescence isn't settled, since its levels aren't, so these numbers are only for information. The atoms then move, by 3.4 amu^½ Å in mass-weighted distance, and give 1.19 eV to phonons, so the emission peaks at 3.16 eV. Of that relaxation, 0.27 eV is the correction for the cell's size, mostly for the ions' polarisation beyond it. The motion and its forces are only those within the cell. By the forces that set off that motion, the phonons' mean energy is 97 meV, and so the Huang–Rhys factor is 12. That makes the band 0.80 eV wide at half its height in the cold, and 0.82 eV at 300 K. The two states' parabolas cross 2.1 eV up, which is the classical barrier to capture without light. Any error in HSE06's gap passes into these energies.", "At a charge of +3 at least one starting structure didn't settle, or rearranged the whole cell, and is left out."], "on_the_method": {"known_error": "This sort of defect wasn't checked systematically, but donors' levels deeper than 0.1 eV were 0.4 eV from measured ones on average, and anion vacancies' 0.6 eV; formation energies were 0.5 eV off for Schottky and Frenkel pairs, nearly all in halides, and a like calculation of neutral oxygen vacancies was 0.8 eV off."}}, "run_times": {"this_property": ["Our DFT code, r²SCAN single point (32 atoms, 3×3×3 k-mesh): 4 s on 4 vCPUs (AMD EPYC).", "Our DFT code, HSE06 single point (32 atoms, 16 k-points): 14 s on 16 vCPUs (Intel Xeon).", "Our DFT code, r²SCAN single point with band energies (32 atoms, 4×4×4 k-mesh, bands at 4 k-points): 4 s on 4 vCPUs (AMD EPYC).", "Our DFT code, r²SCAN DFPT Γ-point phonons, permittivity and Born charges with their ground state (32 atoms, 3×3×3 k-mesh, further k-points of its own for the field's response): 15 s on 16 vCPUs (AMD EPYC).", "pydefect, finite-size charge corrections, 8 runs: 2 to 3 s each on 4 vCPUs (AMD EPYC), summing to 17 s.", "Its runs, timed or not, include those on the perfect crystal, and any on an element, but not those behind its hull of competing phases."]}}